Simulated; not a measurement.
{"compound": "Ba2(C9H19N4)4", "formula": "C36H76Ba2N16", "g_per_mol": 1007.8, "ligands_with_charges_guessed_from_their_bond_lengths": {"C9H19N4": "CC(=CC(C)=NN(C)C)[N-]N(C)C, bound 2 by 2 C and 2 N to 2 metal atoms, 2 by 3 C and 2 N"}, "crystal": "The start is a measured structure (at 100 K, Sedai et al., 2009, doi:10.1021/om8006739; COD 4068302). As it's used here, it's in P-1 and is made of molecules, with 1 C36H76Ba2N16 in a primitive cell.", "method": "Plane-wave PAW DFT in VASP 6.6.1, at 520 eV, without spin–orbit coupling. rev-vdW-DF2 relaxed the crystal, with its cell and in its starting symmetry unless a mode at Γ proved clearly unstable, and the free molecule. r²SCAN-D4, r²SCAN+rVV10 and, in all but the dearest crystals, PBE0-D4 are single points on those structures. The compound is taken to stay this crystal and to evaporate whole: melting, other crystal forms, the loss of a ligand and decomposition weren't calculated, so a value doesn't show that it can be sublimed. Each molecule is in a cube that keeps it over 9 Å from its images, with a dipole correction. The crystal's k-mesh is 2×2×2 for its energies, in a primitive cell of 9.7×10.7×12.5 Å, and repeats over at least 10.5 Å for its relaxation. PBE0's exact exchange is cut off at 7 Å in both phases. No other size of molecule was tried in the vapour. Every method shares rev-vdW-DF2's harmonic vibrations. The crystal has no thermal expansion or disorder, which overstates the entropy of sublimation and the pressure. The gas is ideal, with one conformer and any mirror image. Above its melting point the real pressure is the liquid's, which is lower. The vibrations come from finite differences, of 0.007 Å in the gas and 0.015 Å in the crystal, in a cell of 260 atoms at one k-point, with Phonopy and no dipole–dipole correction. Imaginary modes count as real, and none as under 8 cm⁻¹. By our own approximation, each group that can turn has a weak further spring, so that its entropy tends to a free rotor's and doesn't grow without limit.", "known_errors": ["In a check against measurements, rev-vdW-DF2 met our marks for enthalpies and temperatures, but missed our mark for changes between like compounds. They're mostly halides, carbonyls, cyclopentadienyls and β-diketonates, with no amide or alkoxide. Some vibrations, single points and gases' shapes were redone after its first scores.", "On 69 measured crystals the enthalpy's mean error was 13% in rev-vdW-DF2, 13% in r²SCAN-D4, 19% in r²SCAN+rVV10 and 11% in PBE0-D4, with biases of +8%, +3%, +17% and +3%. Part of that is the measurements', as two of one compound differ by 13% on average, in the 39 that have several. In rev-vdW-DF2 the change between 92 like pairs was off by 14 kJ/mol (81% of its mean size), with the right sign in 40 of the 53 changes of 10 kJ/mol or more.", "On 29, the kelvins at which a measured pressure is reached were off by 8%, 12%, 8% and 12%, in that order of methods, and the pressures by a mean 1.0, 1.6, 1.0 and 1.7 powers of ten. For the 16 metal-organics, hypothetical packings included, log10 of the calculated pressure over the measured one averaged +1.2, +1.9, +0.1 and +2.4, and 9 M(acac)3's entropies of sublimation were 12 to 20% too high, which r²SCAN+rVV10's high enthalpies offset.", "Hypothetical packings were off by 24% in 25 enthalpies and 15% in 6 temperatures, in rev-vdW-DF2. The worst temperature, ZrBr4's, was off by -44%.", "A second DFT program, our DFT code, repeated 44 early crystals' static energies on the same structures. It differed by a mean 1.5% in r²SCAN+rVV10, but was always lower in rev-vdW-DF2: by 4 to 7% for compounds with carbon, and by up to 18% for halides.", "In small crystals, 680 eV (six tested) or finer grids (five) moved the static energies by 0.6% at most. Another 3 Å on the least vacuum and the mesh's least repeat (eleven) moved them by up to 0.3%, or 2% in SbI3. A larger cell for the vibrations moved six crystals' entropies by up to 1.6%, and their lowest optical modes by up to 7%, but in 39 whose first cell had forces of over 0.04 eV/Å it moved the entropy by up to 6%, and in 17 of those a low mode by 10 to 58%. ", "For a random 30 early molecules of over 35 atoms, a longer search of the gas's shapes, from another seed, gained at most 0.6 kJ/mol (0.3% of the static energy). "], "spin": {"net_unpaired_electrons": "0", "about": "No other spin of the crystal's own molecule was calculated. The monomer's spin was chosen separately."}, "sublimation": [{"change": "Ba2(C9H19N4)4, crystal → Ba2(C9H19N4)4, gas", "static_energy_kJ_per_mol": {"rev-vdW-DF2": 229.4, "r²SCAN-D4": 201.0, "r²SCAN+rVV10": 242.5, "PBE0-D4": 185.0, "range": "57.5 kJ/mol, 27% of their mean size"}, "enthalpy_at_298_K_kJ_per_mol": {"rev-vdW-DF2": 226.1, "r²SCAN-D4": 197.7, "r²SCAN+rVV10": 239.1, "PBE0-D4": 181.6, "range": "57.5 kJ/mol, 27% of their mean size"}, "entropy_at_298_K_and_1_bar_J_per_mol_K": 307, "zero_point_change_kJ_per_mol": -5.4}, {"change": "1/2 Ba2(C9H19N4)4, crystal → BaC18H38N8 (the monomer), gas", "static_energy_kJ_per_mol": {"rev-vdW-DF2": 187.9, "r²SCAN-D4": 173.3, "r²SCAN+rVV10": 201.8, "PBE0-D4": 157.3, "range": "44.5 kJ/mol, 25% of their mean size"}, "enthalpy_at_298_K_kJ_per_mol": {"rev-vdW-DF2": 181.4, "r²SCAN-D4": 166.9, "r²SCAN+rVV10": 195.3, "PBE0-D4": 150.9, "range": "44.4 kJ/mol, 26% of their mean size"}, "entropy_at_298_K_and_1_bar_J_per_mol_K": 298, "zero_point_change_kJ_per_mol": -9.0}], "vapour_pressure_over_the_crystal": {"°C": [25, 200, 250, 300], "K_at_which_it_is_133_Pa_(1_Torr)": {"rev-vdW-DF2": 516, "r²SCAN-D4": 474, "r²SCAN+rVV10": 556, "PBE0-D4": 428, "range": "128 K, 26% of their mean size"}, "share_of_the_molecules_there": {"BaC18H38N8 (the monomer)": {"rev-vdW-DF2": 1.0, "r²SCAN-D4": 1.0, "r²SCAN+rVV10": 1.0, "PBE0-D4": 1.0}}}, "parts_of_the_first_static_energy_kJ_per_mol": {"parting_the_rigid_molecules_in_rev-vdW-DF2": 245.1, "their_relaxing_in_the_gas_in_rev-vdW-DF2": -15.6, "the_D4_term_of_r²SCAN-D4": 140.0, "the_D4_term_of_PBE0-D4": 217.3}, "in_rev-vdW-DF2": {"mean_bonds_Å": {"measured": {"Ba–N": 2.885, "Ba–C": 3.111, "Ba to Ba (bridged, and perhaps no bond)": 4.248}, "relaxed_crystal": {"Ba–N": 2.896, "Ba–C": 3.137, "Ba to Ba (bridged, and perhaps no bond)": 4.141}, "gas": {"Ba–N": 2.9, "Ba–C": 3.127, "Ba to Ba (bridged, and perhaps no bond)": 4.118}}, "crystal": {"density_g_per_cm3": 1.443, "short_contacts_between_molecules_Å": {"H···H": 2.1, "N···H": 2.61, "C···H": 2.76}, "lowest_optical_modes_at_Γ_cm-1": "21 28 31 36 46 47 54 56 61 63 66 67", "space_group": "P-1", "hall_symbol": "-P 1", "cell_Å_and_degrees": [9.713, 10.662, 12.52, 107.323, 109.284, 90.485], "fractional_sites": "Ba 0.0856 0.1603 0.6541; N 0.2588 0.5179 0.7366; N 0.0793 0.2458 0.9865; N 0.7510 0.8531 0.5770; N 0.7100 0.2351 0.5329; N 0.8188 0.1831 0.4802; N 0.2486 0.3977 0.7640; N 0.1432 0.2513 0.8991; N 0.9005 0.8746 0.5819; C 0.2388 0.8664 0.6388; C 0.4033 0.8808 0.7038; C 0.1172 0.5224 0.6493; C 0.2885 0.6316 0.8450; C 0.1315 0.3671 0.0894; C 0.9200 0.2337 0.9335; C 0.6488 0.8793 0.4731; C 0.7134 0.7177 0.5726; C 0.6944 0.3723 0.5342; C 0.5217 0.4241 0.8338; C 0.3475 0.1579 0.0206; C 0.9573 0.9024 0.7979; C 0.1543 0.9060 0.7139; C 0.3782 0.2565 0.8714; C 0.3748 0.3599 0.8199; C 0.2819 0.2239 0.9265; C 0.0002 0.8917 0.6900; C 0.7579 0.2312 0.6545; H 0.4645 0.9120 0.6543; H 0.4328 0.9528 0.7938; H 0.4402 0.7860 0.7139; H 0.0931 0.4365 0.5680; H 0.1203 0.6137 0.6256; H 0.0267 0.5206 0.6852; H 0.2816 0.7232 0.8209; H 0.3984 0.6352 0.9094; H 0.2067 0.6249 0.8881; H 0.2489 0.3705 0.1398; H 0.0695 0.3700 0.1494; H 0.1150 0.4564 0.0605; H 0.8804 0.3240 0.9122; H 0.8714 0.2161 0.9965; H 0.8817 0.1485 0.8516; H 0.6420 0.8044 0.3867; H 0.5381 0.8748 0.4786; H 0.6792 0.9787 0.4728; H 0.7930 0.6934 0.6470; H 0.6042 0.7107 0.5804; H 0.7100 0.6436 0.4873; H 0.7999 0.4373 0.5866; H 0.6122 0.4095 0.5754; H 0.6577 0.3787 0.4431; H 0.5126 0.4611 0.7586; H 0.6033 0.3532 0.8409; H 0.5645 0.5090 0.9169; H 0.3992 0.2313 0.1100; H 0.2626 0.0939 0.0266; H 0.4348 0.1005 0.0006; H 0.9593 0.8072 0.8157; H 0.8454 0.9299 0.7844; H 0.0363 0.9749 0.8780; H 0.2197 0.9390 0.8090; H 0.4844 0.2182 0.8954; H 0.7742 0.1292 0.6553; H 0.6720 0.2623 0.6928; H 0.8595 0.3003 0.7147"}, "gas": {"Ba2(C9H19N4)4": {"search": "The learned potential OrbMol-v2 relaxed 40 shaken starts, with any groups turned, and no other isomer tried. DFT relaxed the shape that it has in the crystal's start, and the potential's lowest. They ended within 0.3 kJ/mol.", "ligand_atoms_at_bonding_distance": "Ba has 5 C and 5 N (×2)", "dipole_D": 0.0, "symmetry_within_0.3_Å": {"symmetry_number": 1}, "lowest_modes_cm-1": "15 24 30 31 34 36 37 44 47 50 56 57", "structure_Å": "Ba -1.255 0.787 1.431; Ba 1.255 -0.787 -1.431; N -3.686 -0.827 3.923; N -1.736 4.289 3.275; N 3.686 0.827 -3.923; N 1.736 -4.289 -3.275; N 2.577 2.281 0.168; N -2.577 -2.281 -0.168; N 1.653 -0.264 3.373; N -1.653 0.264 -3.373; N 0.903 -0.867 2.290; N -0.903 0.867 -2.290; N -3.311 0.281 3.099; N -2.213 3.035 2.764; N 3.311 -0.281 -3.099; N 2.213 -3.035 -2.764; N 1.263 1.902 -0.307; N -1.263 -1.902 0.307; C -1.517 1.930 -1.763; C 1.517 -1.930 1.763; C -2.935 2.304 -2.159; C 2.935 -2.304 2.159; C -2.460 -1.493 4.346; C -4.439 -0.374 5.095; C -2.611 4.769 4.349; C -0.393 4.100 3.802; C 2.460 1.493 -4.346; C 4.439 0.374 -5.095; C 0.393 -4.100 -3.802; C 2.611 -4.769 -4.349; C 3.310 1.098 0.601; C 3.335 2.979 -0.877; C -3.310 -1.098 -0.601; C -3.335 -2.979 0.877; C 1.498 -1.020 4.618; C -1.498 1.020 -4.618; C -5.608 0.100 2.151; C -3.714 4.469 1.387; C 5.608 -0.100 -2.151; C 3.714 -4.469 -1.387; C 0.722 4.256 0.324; C -0.722 -4.256 -0.324; C -0.930 2.809 -0.814; C 0.930 -2.809 0.814; C -4.089 2.017 1.629; C 4.089 -2.017 -1.629; C -4.274 0.791 2.335; C -3.283 3.141 1.976; C 4.274 -0.791 -2.335; C 3.283 -3.141 -1.976; C 0.390 2.914 -0.297; C -0.390 -2.914 0.297; C 1.193 1.098 3.569; C -1.193 -1.098 -3.569; H -3.485 1.427 -2.526; H -3.454 2.738 -1.293; H -2.945 3.062 -2.960; H 3.485 -1.427 2.526; H 3.454 -2.738 1.293; H 2.945 -3.062 2.960; H -1.887 -1.827 3.467; H -2.718 -2.374 4.952; H -1.815 -0.818 4.952; H -4.682 -1.245 5.721; H -5.377 0.105 4.788; H -3.851 0.355 5.695; H -3.627 4.942 3.974; H -2.216 5.722 4.733; H -2.665 4.035 5.182; H -0.375 3.377 4.648; H -0.010 5.068 4.158; H 0.273 3.739 3.008; H 1.887 1.827 -3.467; H 2.718 2.374 -4.952; H 1.815 0.818 -4.952; H 4.682 1.245 -5.721; H 5.377 -0.105 -4.788; H 3.851 -0.355 -5.695; H 0.375 -3.377 -4.648; H 0.010 -5.068 -4.158; H -0.273 -3.739 -3.008; H 3.627 -4.942 -3.974; H 2.216 -5.722 -4.733; H 2.665 -4.035 -5.182; H 3.592 0.420 -0.237; H 4.252 1.422 1.071; H 2.732 0.541 1.347; H 2.802 3.881 -1.202; H 4.306 3.286 -0.457; H 3.519 2.336 -1.762; H -3.592 -0.420 0.237; H -4.252 -1.422 -1.071; H -2.732 -0.541 -1.347; H -2.802 -3.881 1.202; H -4.306 -3.286 0.457; H -3.519 -2.336 1.762; H 0.443 -1.032 4.966; H 2.121 -0.551 5.395; H 1.832 -2.055 4.486; H -0.443 1.032 -4.966; H -2.121 0.551 -5.395; H -1.832 2.055 -4.486; H -5.517 -0.981 2.331; H -5.986 0.285 1.134; H -6.364 0.495 2.849; H -4.487 4.961 2.002; H -2.860 5.158 1.317; H -4.157 4.309 0.393; H 5.517 0.981 -2.331; H 5.986 -0.285 -1.134; H 6.364 -0.495 -2.849; H 4.487 -4.961 -2.002; H 2.860 -5.158 -1.317; H 4.157 -4.309 -0.393; H 1.064 4.969 -0.445; H 1.528 4.160 1.065; H -0.177 4.687 0.787; H -1.064 -4.969 0.445; H -1.528 -4.160 -1.065; H 0.177 -4.687 -0.787; H -1.567 3.659 -0.559; H 1.567 -3.659 0.559; H -4.869 2.233 0.895; H 4.869 -2.233 -0.895; H 1.326 1.680 2.641; H 1.806 1.580 4.345; H 0.133 1.159 3.917; H -1.326 -1.680 -2.641; H -1.806 -1.580 -4.345; H -0.133 -1.159 -3.917"}, "BaC18H38N8 (the monomer)": {"search": "The learned potential OrbMol-v2 relaxed 48 shaken starts, with its groups turned and its ligands swung about the metal. DFT relaxed the shape that it has in the crystal's start, and the potential's lowest. The second ended lower, by 4.5 kJ/mol. A longer search with the potential, from another seed, then proposed a form. DFT relaxed that, which lowered it by 4.9 kJ/mol.", "net_unpaired_electrons": 0, "ligand_atoms_at_bonding_distance": "Ba has 6 C and 4 N", "dipole_D": 1.6, "symmetry_within_0.3_Å": {"symmetry_number": 1}, "lowest_modes_cm-1": "16 29 31 36 47 52 58 67 68 79 83 87", "structure_Å": "Ba -0.088 0.551 0.232; N 2.438 1.914 -2.241; N -2.352 -2.120 1.804; N 3.104 -1.132 1.537; N -3.153 0.902 -1.968; N 1.248 1.144 -2.018; N -1.754 0.601 -1.871; N -1.220 -1.246 1.857; N 1.748 -0.709 1.712; C 0.021 -0.835 -2.668; C 1.197 -0.031 -2.645; C -1.355 -0.492 -2.520; C 2.402 -0.591 -3.369; C -2.351 -1.451 -3.137; C 2.603 2.800 -1.100; C 2.312 2.687 -3.478; C -2.683 -2.331 0.400; C -2.030 -3.393 2.451; C 3.310 -2.427 2.190; C 3.354 -1.239 0.105; C -3.423 1.650 -3.198; C -2.160 -0.527 4.039; C 2.579 0.330 3.807; C 0.136 0.140 3.297; C -1.065 -0.575 2.996; C 1.477 -0.115 2.871; C -3.509 1.694 -0.801; H 0.179 -1.826 -3.098; H 2.404 -0.283 -4.428; H 3.334 -0.223 -2.919; H 2.376 -1.690 -3.352; H -2.561 -1.181 -4.185; H -3.306 -1.424 -2.594; H -1.940 -2.470 -3.141; H 1.712 3.454 -0.943; H 3.482 3.442 -1.258; H 2.779 2.206 -0.188; H 1.432 3.366 -3.449; H 2.197 2.009 -4.334; H 3.226 3.283 -3.626; H -1.824 -2.748 -0.173; H -2.983 -1.379 -0.063; H -3.530 -3.029 0.330; H -2.906 -4.057 2.391; H -1.790 -3.229 3.510; H -1.161 -3.889 1.966; H 4.353 -2.744 2.036; H 2.628 -3.204 1.781; H 3.129 -2.340 3.269; H 3.256 -0.250 -0.368; H 2.645 -1.940 -0.392; H 4.381 -1.598 -0.057; H -2.838 2.593 -3.240; H -4.497 1.885 -3.248; H -3.160 1.039 -4.072; H -2.053 -1.347 4.769; H -3.148 -0.636 3.569; H -2.103 0.414 4.604; H 3.494 0.565 3.244; H 2.250 1.202 4.391; H 2.836 -0.463 4.530; H 0.068 0.756 4.197; H -2.893 2.621 -0.718; H -3.379 1.091 0.113; H -4.567 1.985 -0.864"}}}, "run_times": ["r²SCAN single point on a molecule, to choose its spin, in VASP (130 atoms): 137 s on 32 vCPUs (AMD EPYC).", "rev-vdW-DF2 relaxation of a crystal and its cell in VASP (130 atoms): 1,144 s on 16 vCPUs (AMD EPYC).", "rev-vdW-DF2 force constants of a crystal by finite differences in VASP, 13 runs (260 atoms): 2,077 to 4,102 s each on 32 vCPUs (AMD EPYC, Intel Xeon).", "phonons and free energies from the force constants, in Phonopy (130 atoms): 7 s on 4 vCPUs (AMD EPYC).", "single points on a crystal, up to r²SCAN+rVV10, in VASP (130 atoms): 977 s on 16 vCPUs (AMD EPYC).", "single points on a crystal, up to PBE0, in VASP (130 atoms): 4,383 s on 32 vCPUs (Intel Xeon).", "rev-vdW-DF2 single point on a molecule in its crystal's shape, in VASP (130 atoms): 524 s on 32 vCPUs (AMD EPYC).", "a search of a molecule's shapes, with the learned potential OrbMol-v2, 4 runs (65 to 130 atoms): 242 to 1,502 s each on 8 vCPUs (AMD EPYC, Intel Xeon).", "rev-vdW-DF2 relaxation of a molecule in VASP, 2 runs (130 atoms): 3,545 to 8,398 s each on 32 vCPUs (AMD EPYC, Intel Xeon).", "rev-vdW-DF2 force constants of a molecule by finite differences in VASP, 33 runs (130 atoms): 1,508 to 4,323 s each on 32 vCPUs (AMD EPYC, Intel Xeon).", "single points on a molecule, up to r²SCAN+rVV10, in VASP (130 atoms): 1,139 s on 32 vCPUs (AMD EPYC).", "single points on a molecule, up to PBE0, in VASP (130 atoms): 8,693 s on 32 vCPUs (Intel Xeon).", "r²SCAN single point on a molecule, to choose its spin, in VASP (65 atoms): 107 s on 16 vCPUs (AMD EPYC).", "rev-vdW-DF2 relaxation of a molecule in VASP, 3 runs (65 atoms): 1,436 to 4,168 s each on 16 vCPUs (AMD EPYC, Intel Xeon).", "rev-vdW-DF2 force constants of a molecule by finite differences in VASP, 7 runs (65 atoms): 2,939 to 3,727 s each on 16 vCPUs (Intel Xeon).", "single points on a molecule, up to r²SCAN+rVV10, in VASP (65 atoms): 746 s on 16 vCPUs (Intel Xeon).", "single points on a molecule, up to PBE0, in VASP (65 atoms): 540 s on 16 vCPUs (AMD EPYC)."]}